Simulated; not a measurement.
{"material": "Al0.75Sc0.25N with In on 4.17% of the cation sites, stress-free", "series": ["Wurtzites with 2 In on cation sites, in a cell of 48 formula units, stress-free: the host changes", "Al0.75Sc0.25N with 2 X on cation sites, in a cell of 48 formula units, stress-free: the element X changes", "Al0.75Sc0.25N with n In on cation sites, in a cell of 48 formula units, stress-free: the number n changes"], "method": "Plane-wave PAW DFT in our DFT code, with static nuclei, in a neutral periodic cell of 48 formula units, Al34Sc12In2N48. Structures were searched with the learned potential PET-MAD, which also proposed the steps, and relaxed on r²SCAN+rVV10's forces at the k-point (¼, ¼, ¼). Values in r²SCAN, PBEsol and LDA are each relaxed again in that functional, on its own lattice, and HSE06's are single points on the r²SCAN+rVV10 structures. Energies, gaps and charges are taken on four k-points that include Γ, after a search for lower electronic states, which also tries spin in the main method, and in the others if the gap is narrow. A gap is between the last filled and the first empty level there, a defect's included. The smooth cutoff is centred at 570 eV, or 510 eV in HSE06. The cell's size and c/a are free, and it keeps its hexagonal shape. The cations are in one fixed quasi-random arrangement. Coordinations are Hoppe's effective ones, with their weighted bond lengths. The dopants' and vacancies' sites aren't searched again in the reversed state, so it can differ in energy. Uniform reversal is a climbing elastic band on which the columns of atoms along c are held in step. The atoms are otherwise free. A barrier is its top over the starting state. That top wasn't tested for a second unstable direction, so a lower way may lie beside it. The polarisation is half the charge that a reversal moves along c, by Berry phases. Those phases, and the images' and the reversed state's energies, are at (¼, ¼, ¼). The steepest slope is the field along c at which the band's own path would run downhill throughout. Nothing is relaxed in a field, so it only estimates the intrinsic coercive field. Real films switch by nuclei and moving walls, at lower fields. The free path holds no atoms, and its barrier depends on the cell's size. It was searched with PET-MAD, on which its way between the saddles rests. The other methods have only the saddle that is highest in the main one.", "known_errors": ["The checks against measurements give mean differences, for r²SCAN+rVV10 unless another method is named. Our marks were set beforehand. A value's is in brackets, and changes between compositions or stresses have to be within 50% of their size, with 80% going the right way.", "The polarisation, against the remanent one of AlScN, AlBN, AlYN, AlGdN, GaScN and ZnMgO films: 7% off on 15 values (mark 10%); the changes are 37% off; 6 of 6 go the right way. This met our marks.", "The steepest slope of a uniform reversal's energy against its polarisation, in stress-free cells, against alloy films' coercive fields: 4.0 times as large on 9 values (mark 50%). This missed our marks. In clamped AlScN it's 6 times. Films switch by nuclei and moving walls.", "That slope's relative changes, against those of coercive fields: the changes are 39% off; 12 of 14 go the right way. This met our marks.", "Barriers have no measured values. Other dopants weren't checked, nor the effects of vacancies.", "VASP's r²SCAN+rVV10 differs by 1% on 6 barriers (of 228 meV per formula unit on average).", "In undoped crystals, on 24 barriers (of 409 meV per formula unit on average), the differences from the RPA are 3% for r²SCAN+rVV10, 4% for r²SCAN, 8% for PBEsol, 4% for LDA and 2% for HSE06.", "The free path is searched twice, the second time harder, and the lower sound one is kept. ", "Our DFT code warns that the Berry phases' mesh is coarse, but 2×2×4 k-points changed 7 polarisations by 0.2% at most.", "Another quasi-random arrangement of the dopants changed 12 uniform barriers by 4% on average, and 19 meV per formula unit at most."], "starting_state": {"r²SCAN+rVV10": {"a_A": 3.233, "c_A": 5.043, "c_over_a": 1.56, "mean_u": 0.3895, "least_and_most_buckling_of_a_column_A": [0.35, 0.65], "volume_per_cation_site_A3": 22.83, "by_element": {"Al": {"coordination": 4.0, "bond_A": 1.903, "bader_charge_e": 2.49}, "Sc": {"coordination": 4.0, "bond_A": 2.077, "bader_charge_e": 1.89}, "In": {"coordination": 4.0, "bond_A": 2.123, "bader_charge_e": 1.53}, "N": {"coordination": 3.8, "bond_A": 1.937, "bader_charge_e": -2.3}}}, "gap_eV": {"r²SCAN+rVV10": 3.92, "HSE06": 4.75}}, "uniform_reversal": {"by the layered hexagonal structure": {"motion": "Each buckled layer flattens, and buckles the other way.", "barrier_meV_per_formula_unit": {"r²SCAN+rVV10": 143.1, "r²SCAN": 153.0, "PBEsol": 108.9, "LDA": 103.9, "HSE06": 141.6}, "polarisation_uC_per_cm2": {"r²SCAN+rVV10": 117.4, "r²SCAN": 117.6, "PBEsol": 116.4, "LDA": 117.7}, "steepest_slope_as_a_field_there_and_back_MV_per_cm": {"r²SCAN+rVV10": [19.6, 18.5], "r²SCAN": [20.7, 19.7], "PBEsol": [15.7, 14.9], "LDA": [15.4, 14.6]}, "reversed_state's_energy_meV_per_formula_unit": {"r²SCAN+rVV10": 7.0, "r²SCAN": 6.8, "PBEsol": 6.1, "LDA": 6.5}, "r²SCAN+rVV10": {"anions'_mean_travel_against_the_cations_A": 1.118, "effective_charge_of_an_anion_over_that_travel_e": -2.99, "images": {"charge_switched_uC_per_cm2": [0.0, 7.5, 18.8, 35.5, 59.9, 92.7, 120.8, 142.8, 175.2, 199.3, 216.2, 227.4, 234.8], "energy_meV_per_formula_unit": [0.0, 9.5, 38.9, 83.5, 126.5, 142.6, 141.1, 142.7, 127.0, 86.2, 43.6, 16.0, 7.0], "largest_force_left_eV_per_A": 0.04}}, "top": {"r²SCAN+rVV10": {"a_A": 3.396, "c_A": 4.349, "c_over_a": 1.281, "mean_u": 0.5221, "least_and_most_buckling_of_a_column_A": [-0.11, -0.06], "volume_per_cation_site_A3": 21.72, "by_element": {"Al": {"coordination": 4.3, "bond_A": 1.956, "bader_charge_e": 2.51}, "Sc": {"coordination": 4.8, "bond_A": 2.105, "bader_charge_e": 1.88}, "In": {"coordination": 4.8, "bond_A": 2.14, "bader_charge_e": 1.64}, "N": {"coordination": 4.3, "bond_A": 1.991, "bader_charge_e": -2.32}}}, "gap_eV": {"r²SCAN+rVV10": 2.33, "HSE06": 3.19}}}}, "lowest_free_path_found": {"search": "PET-MAD relaxed 10 paths, towards 1 reversed state. The one that was kept, by its r²SCAN+rVV10 top, began as the route by the layered hexagonal structure, taken by single columns. It has 20 high summits in PET-MAD, of which r²SCAN+rVV10 refined 2.", "barrier_meV_per_formula_unit": {"r²SCAN+rVV10": 76.2, "r²SCAN": 73.5, "PBEsol": 72.4, "LDA": 75.1, "HSE06": 72.4}, "r²SCAN+rVV10": {"barrier_eV_per_cell": 3.66, "barrier_over_the_lowest_uniform_one": 0.53, "columns_at_the_top": {"under a fifth of the way": 10, "on their way": 1, "over four fifths of the way": 13}}, "top": {"r²SCAN+rVV10": {"a_A": 3.252, "c_A": 5.055, "c_over_a": 1.555, "mean_u": 0.5142, "least_and_most_buckling_of_a_column_A": [-0.65, 0.65], "volume_per_cation_site_A3": 23.15, "by_element": {"Al": {"coordination": 3.9, "bond_A": 1.898, "bader_charge_e": 2.5}, "Sc": {"coordination": 4.0, "bond_A": 2.079, "bader_charge_e": 1.89}, "In": {"coordination": 3.9, "bond_A": 2.113, "bader_charge_e": 1.56}, "N": {"coordination": 3.7, "bond_A": 1.934, "bader_charge_e": -2.31}}}, "gap_eV": {"r²SCAN+rVV10": 3.18, "HSE06": 4.04}}}, "changes": {"from": "AlN with Sc on 25% of the cation sites, stress-free", "the barrier to uniform reversal by the layered hexagonal structure, in meV per formula unit": {"r²SCAN+rVV10": 25.7, "r²SCAN": 26.2, "PBEsol": 23.5, "LDA": 24.1, "HSE06": 26.3, "methods_agree_on_the_sign": "yes"}, "the barrier on the lowest free path found, in meV per formula unit": {"r²SCAN+rVV10": 1.0, "r²SCAN": 0.3, "PBEsol": 1.0, "LDA": 1.7, "HSE06": 0.1, "methods_agree_on_the_sign": "too close to tell"}, "the polarisation that reverses by the layered hexagonal structure, in μC/cm²": {"r²SCAN+rVV10": 0.5, "r²SCAN": 0.3, "PBEsol": 0.8, "LDA": 1.1, "methods_agree_on_the_sign": "too close to tell"}}, "r²SCAN+rVV10_structure_at_the_top_by_the_layered_hexagonal_structure": {"cell_A": [[10.188, 0.0, 0.0], [0.0, 11.764, 0.0], [0.0, 0.0, 8.698]], "fractional_positions": {"Al": "0.9973 0.0041 0.9651; 0.1567 0.2514 0.9692; 0.9996 0.1632 0.2192; 0.1666 0.4095 0.2116; 0.9966 0.0020 0.4678; 0.1582 0.2505 0.4632; 0.9978 0.1635 0.7135; 0.1594 0.4140 0.7199; 0.9998 0.4976 0.9622; 0.1613 0.9248 0.2206; 0.0000 0.4979 0.4690; 0.1627 0.7550 0.4673; 0.9976 0.6681 0.7120; 0.1597 0.9195 0.7121; 0.3290 0.1720 0.2162; 0.4995 0.4136 0.2154; 0.5052 0.2487 0.4618; 0.3311 0.4955 0.9652; 0.5054 0.7482 0.9600; 0.5025 0.9195 0.2200; 0.5045 0.7534 0.4731; 0.5052 0.9171 0.7134; 0.8370 0.2443 0.9665; 0.6706 0.1616 0.2259; 0.6715 0.9973 0.4646; 0.8343 0.2430 0.4661; 0.6705 0.1585 0.7083; 0.6664 0.5072 0.9727; 0.8327 0.7516 0.9557; 0.8388 0.9221 0.2216; 0.6679 0.5012 0.4605; 0.8348 0.7554 0.4768; 0.6719 0.6737 0.7117; 0.8375 0.9193 0.7116", "Sc": "0.1585 0.7536 0.9675; 0.3306 0.9992 0.9696; 0.5072 0.2500 0.9763; 0.3338 0.0004 0.4667; 0.3282 0.1729 0.7180; 0.5068 0.4167 0.7200; 0.3374 0.6669 0.2185; 0.3284 0.4914 0.4676; 0.3329 0.6689 0.7172; 0.6736 0.9950 0.9703; 0.8335 0.4090 0.2179; 0.6683 0.6740 0.2227", "In": "0.9979 0.6673 0.2190; 0.8332 0.4132 0.7176", "N": "0.9991 0.0033 0.2307; 0.1611 0.2478 0.2263; 0.0002 0.1643 0.4765; 0.1517 0.4084 0.4800; 0.9995 0.0025 0.7260; 0.1477 0.2545 0.7308; 0.9977 0.1660 0.9802; 0.1627 0.4157 0.9765; 0.0114 0.4907 0.2296; 0.1711 0.7658 0.2343; 0.9993 0.6652 0.4863; 0.1534 0.9165 0.4770; 0.0114 0.5075 0.7268; 0.1543 0.7587 0.7226; 0.9836 0.6590 0.9642; 0.1527 0.9253 0.9808; 0.3335 0.0046 0.2269; 0.5024 0.2466 0.2324; 0.3303 0.1816 0.4718; 0.5137 0.4111 0.4726; 0.3325 0.9911 0.7245; 0.5153 0.2408 0.7248; 0.3209 0.1767 0.9831; 0.5021 0.4265 0.9829; 0.3310 0.4840 0.2229; 0.5002 0.7631 0.2356; 0.3329 0.6746 0.4778; 0.5125 0.9148 0.4783; 0.3221 0.4903 0.7315; 0.5128 0.7568 0.7227; 0.3430 0.6616 0.9746; 0.5009 0.9054 0.9801; 0.6695 0.9980 0.2337; 0.8354 0.2347 0.2346; 0.6676 0.1622 0.4715; 0.8315 0.4149 0.4717; 0.6701 0.9975 0.7214; 0.8324 0.2316 0.7231; 0.6813 0.1672 0.9868; 0.8343 0.4121 0.9781; 0.6565 0.4975 0.2237; 0.8326 0.7675 0.2396; 0.6694 0.6663 0.4821; 0.8359 0.9207 0.4811; 0.6664 0.5177 0.7349; 0.8348 0.7554 0.7174; 0.6707 0.6725 0.9728; 0.8486 0.9099 0.9763"}}, "run_times": ["one route's r²SCAN+rVV10 relaxations and elastic bands in our DFT code, with starts and steps from PET-MAD (96 atoms): 385 s on 8 vCPUs (AMD EPYC).", "a search for paths with PET-MAD, and its r²SCAN+rVV10 saddles in our DFT code, 2 runs (96 atoms): 3,103 to 4,743 s each on 16 vCPUs (AMD EPYC).", "r²SCAN+rVV10 single points in our DFT code, with a search for lower electronic states and Bader charges (96 atoms): 394 s on 16 vCPUs (AMD EPYC).", "the phases, bands and saddle relaxed again in r²SCAN, in our DFT code, with steps from PET-MAD (96 atoms): 614 s on 8 vCPUs (AMD EPYC).", "r²SCAN single points in our DFT code, with a search for lower electronic states (96 atoms): 155 s on 16 vCPUs (AMD EPYC).", "the phases, bands and saddle relaxed again in PBEsol, in our DFT code, with steps from PET-MAD (96 atoms): 395 s on 8 vCPUs (AMD EPYC).", "PBEsol single points in our DFT code, with a search for lower electronic states (96 atoms): 56 s on 16 vCPUs (AMD EPYC).", "the phases, bands and saddle relaxed again in LDA, in our DFT code, with steps from PET-MAD (96 atoms): 452 s on 8 vCPUs (AMD EPYC).", "LDA single points in our DFT code, with a search for lower electronic states (96 atoms): 31 s on 16 vCPUs (AMD EPYC).", "HSE06 single points in our DFT code, with a search for lower electronic states (96 atoms): 45 s on one H200.", "r²SCAN+rVV10 single points in our DFT code, with a search for lower electronic states and Berry phases (96 atoms): 334 s on 16 vCPUs (AMD EPYC).", "r²SCAN single points in our DFT code, with a search for lower electronic states and Berry phases (96 atoms): 253 s on 16 vCPUs (AMD EPYC).", "PBEsol single points in our DFT code, with a search for lower electronic states and Berry phases (96 atoms): 95 s on 16 vCPUs (AMD EPYC).", "LDA single points in our DFT code, with a search for lower electronic states and Berry phases (96 atoms): 123 s on 16 vCPUs (Intel Xeon)."]}